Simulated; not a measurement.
{"formula": "Cu3PS4", "space_group": "Pmn2_1", "property": "vacancy", "of": {"defect": "P vacancy", "charge": 0}, "method": {"name": "r²SCAN supercell, relaxed in a fixed cell", "program": "dft", "known_error": "In 25 pure metals the vacancy's energy was 0.3 eV from the measured one on average and up to 1.1 eV off, and five vacancies other than O's in compounds with a gap were 0.2 to 1.1 eV too low; no alloy or metallic compound was checked, and of magnetic compounds only two oxides, whose O vacancies were 0.3 and 0.9 eV too high."}, "notes": ["Those differ slightly, which adds to the error of any difference between the runs, and can by itself fail a check.", "It is in a supercell of 64 atoms that repeats every 11.3 Å.", "In the compound the chemical potential of P is at most its element's, and wherever it is lower, the vacancy costs less by as much.", "A hybrid might put the form with bonded anions lowest, since a functional without exact exchange favours holes that are spread out. HSE with 34.5% exact exchange and spin–orbit coupling puts the Te–Te pair of CdTe's Cd vacancy 0.52 eV under the tetrahedral form (Kavanagh et al., arXiv:2103.00984).", "Only the neutral defect was calculated, though in a crystal with a gap a charged one may cost less.", "The remaining notes are on the crystal's structure and ground state.", "r²SCAN puts Cu's and Ag's filled d levels too high, so such a compound's gap is typically 0.6 to 1.1 eV too narrow, and can close."], "structure": {"cell": {"a": 7.22, "b": 6.291, "c": 6.038}, "sites": [["Cu", "2a", 0, 0.1514, 0], ["Cu", "4b", 0.2471, 0.3248, 0.4924], ["P", "2a", 0, 0.8256, 0.5027], ["S", "2a", 0, 0.1355, 0.6231], ["S", "2a", 0, 0.8213, 0.158], ["S", "4b", 0.2372, 0.668, 0.6183]], "relaxed_in": "r²SCAN", "starting_structure": "a measured one from the Crystallography Open Database"}, "values": {"formation_energy_with_its_atom_put_in_its_element_eV": 3.57, "the_same_with_no_atom_moved_eV": 4.06, "element_as": "black P (space group Cmce; measured enthalpies usually start from red P or else from white P, which lies higher)", "change_of_net_moment_muB": null}, "ground_state": {"method": "r²SCAN", "program": "dft", "energy_above_hull_meV_per_atom": 0, "magnetic_order": "none"}, "notes_on_the_results": {"notes": ["Relaxing moves the nearest atoms: 4 S by 0.01 to 0.14 Å inwards.", "It has no moment in this cell, where both spins share an odd number of electrons equally, though a lone vacancy would have at least one unpaired. The crystal's gap in r²SCAN is 1.39 eV, and the vacancy leaves 5.0 empty states about 0.3 eV above the valence band.", "A learned potential (PET-OMat) gave DFT its first guess. It also pushed the atoms around this vacancy to look for other minima, and the lowest that it reached in that way led DFT to a higher form. Six further starting structures for DFT had a new bond or two between the vacancy's anions. Those gave no clearly lower form. Also relaxed: the same site from a starting structure with bonded anions, 0.24 eV higher (its largest move is S's 1.08 Å and its shortest new contact is S–S at 2.17 Å); the same site from a pushed guess, 0.32 eV higher (its largest move is S's 0.66 Å and its shortest new contact is S–S at 2.13 Å); the same site from a starting structure with bonded anions, 0.38 eV higher (its largest move is S's 0.67 Å and its shortest new contact is S–S at 2.16 Å); the same site from a starting structure with bonded anions, 0.59 eV higher."]}, "run_times": {"this_property": ["The learned potential PET-OMat, relaxations of a supercell with a vacancy (63 atoms, 1 defect position): 46 s on 16 vCPUs (AMD EPYC).", "r²SCAN relaxation in a fixed cell, 15 runs (8 k-points): from 31 s (64 atoms, 5 steps) to 6.8 min (63 atoms, spin-polarised, 13 steps) on 16 vCPUs, summing to 23 min.", "r²SCAN single point, 25 runs (63 atoms): from 18 s (8 k-points) to 1.9 min (8 k-points, spin-polarised) on 16 vCPUs (AMD EPYC), summing to 24 min.", "r²SCAN single point, 2 runs (16 atoms): 15 s (32 k-points) and 21 s (64 k-points) on 4 vCPUs (AMD EPYC).", "r²SCAN single point (63 atoms, 8 k-points, spin-polarised): 3.4 min on 16 vCPUs (AMD EPYC).", "Together these used 14 vCPU-hours.", "Its runs, timed or not, include those on the perfect crystal, but not any shared ones behind its element's energy."]}}